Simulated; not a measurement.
{"material": "amorphous SiO₂/largely crystalline HfO₂ with an oxide layer of 75% Mo and 25% Gd", "family": "dipole layers between amorphous silica and largely crystalline hafnia", "design": {"dopant": "Mo", "codopant": "Gd", "share": 25}, "added_cations_1e14_per_cm2": {"Gd": 1.81, "Mo": 5.44}, "method": "Learned potentials made this structure. NEP89 quenched the two films, and PET-MAD relaxed them, and then, with every mass set to 25 u, melted the middle of the stack at 5000 K, held it at 3200 K for 4.5 ps, cooled it to 1400 K in 9 ps and then to 100 K, and relaxed it. r²SCAN in VASP at 420 eV (PAW, Γ point, dipole correction) then relaxed it for up to 12 steps, towards 0.12 eV/Å. Atoms tagged 0 stayed where the potentials put them, and those tagged 2 moved as one body. A threshold shift is the vacuum step of a blank, which is the same stack with a layer of HfO₂, less this stack's. The learned potential is poor for open 4f shells, so it melted Y in place of Gd, and only the DFT relaxation tells the two apart. There Gd is trivalent, with its 4f electrons held in the core, so their levels are left out of the gap. Our DFT code has no PAW file of Eu, Gd or Yb with 4f in the core, so VASP calculated these cells. The undoped ones are our DFT code's.", "check_against_measurements": "This method missed its check: for six elements, differences between mean shifts were 0.32 V off, where 0.25 was allowed and predicting no change gives 0.44. That supports a large change's direction, and not its size. The other quantities are unchecked. Measured with Gd alone, in other stacks: about −0.35 V from a cap of unknown dose, though +0.11 V without the gate's silicon overlayer (Caraveo-Frescas et al., Applied Physics Letters, 2012). No measured shift was compared for Mo.", "limits": "There is no silicon channel, gate metal or fixed charge, and the layer was put at the interface by hand. The potentials have no explicit long-range electrostatics. PET-MAD's energies favour large dipoles more than r²SCAN's do, so it probably exaggerates differences between layers. The slab's free faces can set its gap. The melt's height is fixed by an assumed volume for each oxide, which the added thickness mostly repeats.", "note": "This is one small glass. Its step scatters from glass to glass by 0.6 to 1.2 V, depending on the layer, so only the mean of many is a prediction. A state's shares are of its weight inside VASP's PAW spheres, and another division would give other shares.", "zero_of_the_shifts": "The blank only adds HfO₂ to HfO₂, which should shift nothing, yet its vacuum step lies 0.26 ± 0.05 V from that of the stack with no layer, for an unknown cause. So the zero of these shifts is unsure by about that much, and those from the blank were mostly more negative than the measured ones.", "threshold_shift_of_all_cells_V": {"mean": -0.372, "standard_error": 0.076, "cells": 127, "mean_from_the_stack_with_no_layer": -0.111}, "r2SCAN": {"vacuum_step_hafnia_less_silica_eV": -0.116, "slab_gap_eV": 2.289, "highest_filled_state_shares": {"Si": 0.0, "O": 0.94, "Hf": 0.06, "Mo": 0.0, "Gd": 0.0}, "lowest_empty_state_shares": {"Si": 0.0, "O": 0.21, "Hf": 0.06, "Mo": 0.73, "Gd": 0.01}, "threshold_shift_V": -1.302, "largest_force_left_eV_per_angstrom": 0.172, "dopants": {"Gd": {"effective_coordination_number": 4.88, "oxygen_bond_angstrom": 2.231, "share_of_its_oxygens_on_Si": 0.36, "share_of_its_oxygens_on_Hf": 0.09}, "Mo": {"effective_coordination_number": 4.16, "oxygen_bond_angstrom": 1.797, "share_of_its_oxygens_on_Si": 0.12, "share_of_its_oxygens_on_Hf": 0.5}}, "Si_O_Si_bridges": 45, "oxygens_on_one_Si": 6, "O_O_bonds": 0}, "structure_from_the_learned_potentials": {"cell_angstrom": [10.5, 10.5, 30.0], "elements": "Si O O Si Si Si Si O O Si Si O Si O O O O O O Si O O Si O O O O Si O Si O Si O O O O O O Si O O O Si O Si O Si Si O Si O Si Si O O Si O O O O O O O Si O Si O O O O O O O O O Hf Hf Hf O O O Hf O Hf O Hf O Hf Hf Hf O O O Hf O O Hf Hf O O Hf Hf O O O Hf O O Hf O O Hf O O O O O Hf Hf O O Hf O O Hf O O Hf Hf O O O O O O O O O O O Hf O O O O O O O Mo Mo Mo O O Mo O Gd Mo Mo O O O Gd O O O O O O O O O O O", "tags": "00011000001101010111011001100101111101110100111110001101111001001010101012121222221222212211211211212121112211121121212211221222211121121121112211111111111111111111111111111", "positions_angstrom": [[0.76, 0.581, 5.695], [4.452, 4.374, 7.861], [8.65, 3.185, 6.584], [3.574, 3.535, 11.863], [9.873, 5.378, 10.021], [4.683, 7.5, 6.395], [5.706, 1.906, 5.788], [0.191, 9.733, 6.402], [2.17, 0.05, 5.043], [8.631, 1.666, 5.995], [7.148, 6.5, 10.514], [4.569, 8.205, 10.281], [9.533, 9.768, 7.544], [0.457, 5.499, 13.665], [4.379, 6.017, 5.782], [0.426, 4.731, 11.074], [1.183, 1.844, 6.621], [1.062, 0.99, 10.495], [8.597, 5.864, 10.88], [7.433, 1.144, 11.729], [5.341, 3.475, 5.523], [5.794, 10.023, 8.914], [6.447, 3.988, 12.057], [3.704, 10.429, 7.298], [3.813, 7.754, 7.751], [2.757, 10.056, 11.849], [0.003, 6.83, 9.561], [9.352, 4.511, 7.188], [2.787, 3.875, 5.884], [1.245, 5.469, 12.271], [4.206, 8.718, 5.404], [0.505, 4.996, 15.208], [10.138, 9.948, 8.992], [7.325, 6.948, 19.132], [9.608, 5.258, 15.893], [7.555, 1.228, 13.307], [7.197, 1.58, 5.245], [6.991, 8.096, 10.875], [3.276, 4.388, 8.975], [6.184, 5.361, 11.166], [8.646, 0.603, 7.238], [3.87, 3.74, 10.296], [1.56, 3.396, 6.832], [2.054, 3.38, 8.377], [3.441, 7.552, 9.287], [2.652, 4.731, 12.455], [0.851, 7.852, 10.486], [2.67, 0.856, 10.92], [2.076, 8.375, 9.603], [7.62, 7.162, 7.543], [9.89, 1.242, 5.002], [4.726, 0.668, 8.328], [5.887, 9.233, 10.36], [2.86, 2.109, 11.956], [8.622, 8.436, 7.54], [10.244, 0.066, 10.458], [7.001, 6.57, 8.908], [3.74, 1.0, 9.637], [1.252, 0.502, 14.783], [9.582, 4.357, 8.784], [0.354, 4.46, 6.553], [0.101, 9.125, 11.249], [4.675, 0.869, 5.068], [4.265, 4.461, 6.237], [8.883, 0.716, 11.019], [3.661, 10.243, 5.673], [3.003, 5.959, 9.414], [8.454, 5.859, 6.959], [1.381, 7.076, 11.857], [5.608, 1.663, 7.405], [7.068, 2.701, 11.24], [6.298, 7.531, 6.656], [10.176, 5.135, 21.16], [6.618, 1.445, 24.996], [7.578, 8.476, 21.232], [5.18, 1.444, 23.47], [6.153, 1.21, 19.59], [10.436, 4.94, 23.466], [6.292, 10.193, 23.183], [9.063, 4.938, 24.934], [3.767, 6.7, 22.99], [10.43, 1.444, 23.467], [4.287, 2.288, 18.964], [5.178, 8.445, 23.476], [3.765, 10.197, 22.987], [7.766, 10.192, 24.568], [9.025, 3.184, 22.982], [3.41, 6.618, 20.92], [7.768, 6.692, 24.568], [7.769, 3.189, 24.566], [4.999, 4.594, 17.863], [4.838, 10.068, 19.385], [3.807, 8.449, 24.948], [0.895, 1.328, 19.725], [7.51, 5.229, 21.225], [9.018, 6.694, 22.983], [6.105, 8.494, 19.799], [8.814, 10.203, 20.845], [1.366, 8.444, 24.995], [10.294, 1.135, 21.39], [2.516, 6.694, 24.572], [8.402, 3.433, 20.741], [6.301, 3.192, 23.175], [10.17, 3.087, 19.763], [1.371, 8.233, 17.446], [3.602, 3.098, 20.864], [1.052, 3.192, 23.175], [6.624, 4.94, 24.996], [8.933, 6.035, 17.694], [7.77, 1.473, 20.916], [1.809, 6.454, 19.576], [2.517, 3.192, 24.569], [4.945, 1.412, 21.319], [2.11, 10.197, 19.358], [1.045, 6.694, 23.182], [4.842, 4.866, 21.182], [1.043, 10.195, 23.181], [8.737, 6.866, 20.857], [2.513, 10.195, 24.572], [9.059, 8.444, 24.938], [4.008, 7.379, 16.99], [3.479, 10.156, 20.878], [3.808, 1.444, 24.944], [3.774, 3.19, 22.986], [6.199, 5.233, 19.541], [6.293, 6.695, 23.184], [1.372, 4.941, 24.995], [10.43, 8.445, 23.468], [5.185, 4.941, 23.471], [8.228, 4.619, 18.863], [7.098, 5.824, 16.574], [10.183, 8.441, 21.32], [9.015, 10.195, 22.981], [4.876, 8.485, 21.413], [6.516, 3.217, 19.808], [6.619, 8.443, 24.998], [1.065, 1.54, 17.492], [1.806, 5.692, 15.929], [1.366, 1.447, 24.996], [10.133, 10.19, 19.307], [0.908, 8.503, 19.564], [6.212, 3.421, 15.673], [3.812, 4.943, 24.94], [9.059, 1.439, 24.941], [0.307, 5.073, 18.178], [2.063, 3.29, 19.33], [6.173, 1.545, 17.411], [3.566, 2.615, 16.245], [0.942, 4.679, 19.772], [0.582, 1.723, 15.847], [8.343, 8.343, 14.983], [2.403, 1.475, 21.125], [0.885, 3.39, 15.153], [2.459, 7.39, 16.342], [7.297, 4.398, 13.398], [1.392, 9.283, 13.29], [4.858, 2.905, 17.308], [6.558, 5.168, 15.012], [9.345, 1.52, 15.885], [2.376, 8.399, 21.039], [4.817, 6.824, 19.504], [7.23, 1.387, 15.35], [8.902, 7.908, 16.583], [9.759, 8.858, 14.04], [7.356, 10.081, 19.298], [7.524, 6.944, 14.25], [2.523, 8.229, 14.775], [5.013, 5.747, 14.732], [4.987, 3.541, 12.624], [6.288, 0.01, 11.327], [9.797, 7.223, 19.138], [2.348, 4.783, 21.22], [7.206, 9.672, 15.25]]}, "structure_after_r2SCAN": {"cell_angstrom": [10.5, 10.5, 30.0], "elements": "Si O O Si Si Si Si O O Si Si O Si O O O O O O Si O O Si O O O O Si O Si O Si O O O O O O Si O O O Si O Si O Si Si O Si O Si Si O O Si O O O O O O O Si O Si O O O O O O O O O Hf Hf Hf O O O Hf O Hf O Hf O Hf Hf Hf O O O Hf O O Hf Hf O O Hf Hf O O O Hf O O Hf O O Hf O O O O O Hf Hf O O Hf O O Hf O O Hf Hf O O O O O O O O O O O Hf O O O O O O O Mo Mo Mo O O Mo O Gd Mo Mo O O O Gd O O O O O O O O O O O", "tags": "00011000001101010111011001100101111101110100111110001101111001001010101012121222221222212211211211212121112211121121212211221222211121121121112211111111111111111111111111111", "positions_angstrom": [[0.76, 0.581, 5.695], [4.452, 4.374, 7.861], [8.65, 3.185, 6.584], [3.67, 3.461, 11.836], [9.915, 5.342, 10.033], [4.683, 7.5, 6.395], [5.706, 1.906, 5.788], [0.191, 9.733, 6.402], [2.17, 0.05, 5.043], [8.631, 1.666, 5.995], [7.191, 6.456, 10.522], [4.61, 8.146, 10.27], [9.533, 9.768, 7.544], [0.639, 5.246, 13.694], [4.379, 6.017, 5.782], [0.473, 4.661, 11.062], [1.183, 1.844, 6.621], [1.114, 0.926, 10.523], [8.655, 5.857, 10.893], [7.493, 1.057, 11.722], [5.341, 3.475, 5.523], [5.779, 9.999, 8.906], [6.549, 3.894, 12.058], [3.704, 10.429, 7.298], [3.813, 7.754, 7.751], [2.9, 9.982, 11.794], [0.058, 6.78, 9.561], [9.352, 4.511, 7.188], [2.787, 3.875, 5.884], [1.332, 5.357, 12.259], [4.206, 8.718, 5.404], [0.84, 4.712, 15.22], [10.17, 9.92, 8.984], [7.717, 6.447, 19.17], [9.942, 4.895, 15.932], [7.643, 1.077, 13.297], [7.197, 1.58, 5.245], [7.014, 8.054, 10.865], [3.293, 4.355, 8.986], [6.274, 5.283, 11.182], [8.646, 0.603, 7.238], [3.932, 3.668, 10.263], [1.56, 3.396, 6.832], [2.054, 3.38, 8.377], [3.468, 7.512, 9.289], [2.784, 4.701, 12.373], [0.895, 7.786, 10.508], [2.724, 0.812, 10.925], [2.111, 8.329, 9.625], [7.62, 7.162, 7.543], [9.89, 1.242, 5.002], [4.726, 0.668, 8.328], [5.91, 9.194, 10.35], [2.92, 2.056, 11.967], [8.622, 8.436, 7.54], [10.303, -0.008, 10.472], [7.031, 6.544, 8.912], [3.756, 1.01, 9.623], [1.698, 0.259, 14.796], [9.582, 4.357, 8.784], [0.354, 4.46, 6.553], [0.168, 9.057, 11.261], [4.675, 0.869, 5.068], [4.265, 4.461, 6.237], [8.93, 0.624, 11.008], [3.661, 10.243, 5.673], [3.032, 5.923, 9.426], [8.454, 5.859, 6.959], [1.426, 6.972, 11.863], [5.608, 1.663, 7.405], [7.149, 2.609, 11.222], [6.298, 7.531, 6.656], [10.549, 4.631, 21.177], [6.996, 0.931, 25.001], [7.963, 7.974, 21.245], [5.558, 0.93, 23.475], [6.536, 0.72, 19.628], [10.813, 4.426, 23.471], [6.67, 9.679, 23.188], [9.441, 4.424, 24.939], [4.144, 6.186, 22.996], [10.808, 0.93, 23.472], [4.618, 1.78, 19.016], [5.555, 7.932, 23.481], [4.142, 9.683, 22.993], [8.143, 9.679, 24.573], [9.402, 2.67, 22.988], [3.793, 6.124, 20.936], [8.146, 6.178, 24.573], [8.146, 2.675, 24.571], [5.332, 4.132, 17.914], [5.229, 9.577, 19.416], [4.184, 7.935, 24.953], [1.272, 0.837, 19.763], [7.89, 4.719, 21.23], [9.396, 6.18, 22.989], [6.492, 7.998, 19.83], [9.197, 9.708, 20.865], [1.744, 7.93, 25.0], [10.67, 0.629, 21.408], [2.893, 6.18, 24.578], [8.788, 2.93, 20.751], [6.679, 2.678, 23.18], [10.545, 2.585, 19.797], [1.74, 7.848, 17.471], [3.942, 2.607, 20.912], [1.429, 2.678, 23.18], [7.002, 4.426, 25.001], [9.296, 5.582, 17.756], [8.155, 0.981, 20.921], [2.203, 5.975, 19.599], [2.895, 2.678, 24.574], [5.328, 0.917, 21.332], [2.486, 9.712, 19.397], [1.422, 6.18, 23.187], [5.219, 4.341, 21.177], [1.42, 9.681, 23.187], [9.117, 6.367, 20.895], [2.891, 9.681, 24.577], [9.436, 7.93, 24.944], [4.41, 7.093, 17.024], [3.864, 9.665, 20.897], [4.186, 0.93, 24.949], [4.151, 2.676, 22.992], [6.584, 4.73, 19.572], [6.671, 6.181, 23.19], [1.749, 4.427, 25.0], [10.807, 7.931, 23.473], [5.562, 4.427, 23.476], [8.618, 4.133, 18.867], [7.423, 5.427, 16.656], [10.565, 7.942, 21.339], [9.392, 9.681, 22.986], [5.26, 7.988, 21.426], [6.912, 2.718, 19.779], [6.996, 7.929, 25.003], [1.39, 1.157, 17.534], [2.144, 5.458, 15.862], [1.744, 0.933, 25.002], [10.515, 9.694, 19.336], [1.294, 8.013, 19.614], [6.515, 3.068, 15.687], [4.19, 4.429, 24.945], [9.436, 0.925, 24.946], [0.7, 4.578, 18.173], [2.428, 2.797, 19.367], [6.532, 1.117, 17.444], [3.9, 2.166, 16.299], [1.314, 4.201, 19.785], [1.001, 1.451, 15.876], [8.696, 7.964, 15.074], [2.783, 0.975, 21.152], [1.292, 3.128, 15.186], [2.869, 7.111, 16.339], [7.446, 4.222, 13.373], [1.698, 9.064, 13.338], [5.18, 2.438, 17.399], [6.802, 4.829, 15.1], [9.762, 1.245, 15.789], [2.774, 7.906, 21.053], [5.215, 6.322, 19.543], [7.601, 1.063, 15.399], [9.206, 7.499, 16.679], [10.132, 8.469, 14.137], [7.734, 9.59, 19.336], [7.815, 6.598, 14.367], [2.915, 8.018, 14.8], [5.252, 5.439, 14.893], [5.079, 3.452, 12.595], [6.317, -0.038, 11.31], [10.195, 6.717, 19.184], [2.719, 4.299, 21.242], [7.605, 9.344, 15.262]]}, "run_times": ["melt and quench of 2 cells with the learned potential PET-MAD, 64 runs (173 atoms): 2,677 to 6,083 s each on 4 vCPUs (AMD EPYC, Intel Xeon).", "r²SCAN relaxation in VASP, 128 runs (173 atoms): 1,698 to 10,120 s each on 16 vCPUs (AMD EPYC, Intel Xeon).", "HSE06 single point in VASP, 4 runs (173 atoms): 1,449 to 2,208 s each on 16 vCPUs (AMD EPYC, Intel Xeon)."]}